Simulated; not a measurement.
{"material": "amorphous Zr₀.₇Ti₀.₃O₂ on Si", "family": "amorphous insulators on silicon, germanium and other cubic channels", "design": {"channel": "Si", "host": "Zr", "guest": "Ti", "share": 0.3, "nitrogen": 0}, "what": "one cell of amorphous Zr₀.₇Ti₀.₃O₂", "formula": "Ti10Zr23O66", "method": "Quenched from the melt with the learned potential PET-MAD, which also gave the vibrations, and relaxed with its cell in r²SCAN (our DFT code). The gap with vibrations is from one snapshot, so its difference from the gap at rest is noisy. A gap is at Γ. It passes over one filled level for every 20 anions, and up to as many empty ones that are spread over fewer than ten atoms. The optical permittivity is from r²SCAN in VASP.", "check_against_measurements": {"summary": "This method failed its check, against internal photoemission from one group on 12 channels and photoemission from seven groups on silicon. Between channels, a change in the insulator's conduction edge over the channel's valence edge was 0.68 eV off (root mean square), where 0.5 was allowed and predicting no change gives 0.70. A change of insulator was 0.69 eV off for electrons, against 0.64, and 0.87 for holes, against 0.92. Without silica, both were about twice as far off as predicting no change. Against internal photoemission, the conduction edges of insulators other than silica lay 0.5 eV too low on silicon, on average, and 0.5 eV too high on germanium. Barriers for holes were 0.7 eV too high on average, and Al₂O₃'s and HfO₂'s on silicon 0.9 to 2.3 eV too high. Nine of the alloy channels weren't compared, SiGe among them. The channel's gap, which the barrier for electrons subtracts, is unchecked, as are the density, the permittivity and the bonds.", "properties": {}}, "caveats": ["By our own rule, a cell is partly crystallised if its cations' strongest Bragg peak is over half a perfect crystal's. Glassy ones have 0.15 to 0.4 of it, and some lie between.", "The hybrid's gaps of these glasses can miss those of real films by about 2 eV either way. Silica's is 9.9 eV against a measured 8.9 (Afanas'ev and Stesmans, 2000)."], "quench_ps": 14.1, "partly_crystallised": false, "density_g_cm3": 5.026, "optical_permittivity_zz": 4.919, "gap_ev": {"r2scan": 3.675, "hse06": 4.908, "dielectric_dependent_pbe0": 5.218, "dielectric_dependent_pbe0_with_vibrations": 4.867}, "cations": {"Ti": {"anions_around": 5.8, "median_bond_angstrom": 1.933}, "Zr": {"anions_around": 6.87, "median_bond_angstrom": 2.155}}, "largest_force_left_ev_angstrom": 0.029, "structure_from_learned_potential": {"lattice_angstrom": [[10.626, 0.0, 0.0], [0.0, 10.626, 0.0], [0.0, 0.0, 10.626]], "sites_fractional": [["O", 0.0725, 0.559, 0.1751], ["Ti", 0.2069, 0.8248, 0.5186], ["Zr", 0.748, 0.4383, 0.4127], ["O", 0.7205, 0.2284, 0.958], ["O", 0.1031, 0.6943, 0.4849], ["O", 0.3669, 0.758, 0.4945], ["O", 0.3893, 0.5304, 0.3601], ["Ti", 0.3122, 0.8825, 0.1916], ["O", 0.2752, 0.5687, 0.6552], ["O", 0.355, 0.7231, 0.8809], ["Zr", 0.3109, 0.0193, 0.7299], ["O", 0.446, 0.9246, 0.2922], ["O", 0.412, 0.1176, 0.8784], ["O", 0.9465, 0.1291, 0.9453], ["O", 0.8732, 0.0875, 0.4505], ["Zr", 0.2117, 0.5979, 0.3172], ["O", 0.0937, 0.9606, 0.483], ["O", 0.5783, 0.3234, 0.3658], ["Zr", 0.3872, 0.5622, 0.0077], ["O", 0.8935, 0.8479, 0.3981], ["O", 0.5447, 0.1146, 0.5103], ["Zr", 0.6053, 0.9377, 0.148], ["O", 0.0212, 0.3785, 0.9259], ["O", 0.7136, 0.7331, 0.8046], ["Zr", 0.7038, 0.5777, 0.0812], ["O", 0.6618, 0.9401, 0.3726], ["O", 0.2824, 0.446, 0.1555], ["O", 0.0301, 0.2964, 0.167], ["Zr", 0.5271, 0.2953, 0.9355], ["O", 0.1446, 0.476, 0.4419], ["Ti", 0.1161, 0.6805, 0.058], ["Zr", 0.4291, 0.3544, 0.2553], ["O", 0.3224, 0.9947, 0.5282], ["O", 0.0005, 0.0846, 0.6836], ["O", 0.8085, 0.4118, 0.0741], ["O", 0.6275, 0.4882, 0.5722], ["O", 0.0805, 0.7782, 0.9116], ["Zr", 0.45, 0.5859, 0.5509], ["O", 0.8902, 0.9035, 0.8728], ["O", 0.101, 0.2166, 0.4742], ["O", 0.4255, 0.2113, 0.1056], ["Zr", 0.9841, 0.5693, 0.5754], ["Ti", 0.5592, 0.2788, 0.5872], ["O", 0.6549, 0.4742, 0.8751], ["O", 0.7098, 0.7816, 0.1694], ["Zr", 0.0274, 0.9309, 0.2942], ["Ti", 0.9108, 0.7256, 0.8274], ["O", 0.2509, 0.1917, 0.6809], ["Zr", 0.9268, 0.2376, 0.5688], ["Zr", 0.2286, 0.3551, 0.5606], ["O", 0.5347, 0.4409, 0.1008], ["Zr", 0.7798, 0.0691, 0.8409], ["O", 0.9114, 0.7656, 0.6501], ["O", 0.6886, 0.1061, 0.1868], ["Zr", 0.8491, 0.2235, 0.1275], ["O", 0.0726, 0.3594, 0.6741], ["O", 0.8653, 0.6211, 0.9645], ["O", 0.4172, 0.3863, 0.5832], ["O", 0.7322, 0.269, 0.5359], ["O", 0.2033, 0.2504, 0.9832], ["Zr", 0.8398, 0.4027, 0.8782], ["Ti", 0.1204, 0.3931, 0.0753], ["O", 0.5947, 0.7358, 0.4867], ["Zr", 0.0815, 0.2185, 0.8162], ["O", 0.9489, 0.0437, 0.1654], ["Ti", 0.307, 0.1167, 0.0114], ["O", 0.5767, 0.2494, 0.7485], ["Zr", 0.5041, 0.9108, 0.495], ["Ti", 0.6693, 0.5773, 0.7345], ["O", 0.5522, 0.6704, 0.0058], ["Ti", 0.2152, 0.6698, 0.7817], ["Zr", 0.0325, 0.9593, 0.9938], ["Zr", 0.9124, 0.9414, 0.585], ["O", 0.3216, 0.2531, 0.3889], ["O", 0.0273, 0.817, 0.1386], ["O", 0.7006, 0.5648, 0.2717], ["O", 0.8322, 0.6136, 0.4633], ["Zr", 0.7372, 0.7454, 0.3622], ["O", 0.8074, 0.2844, 0.3], ["O", 0.2795, 0.7036, 0.1313], ["Zr", 0.5367, 0.8092, 0.8615], ["O", 0.8654, 0.2558, 0.7583], ["O", 0.1921, 0.5614, 0.9487], ["O", 0.2039, 0.8046, 0.3177], ["O", 0.218, 0.9721, 0.0722], ["Ti", 0.2257, 0.1108, 0.4269], ["O", 0.9196, 0.408, 0.4891], ["O", 0.1724, 0.0427, 0.8651], ["O", 0.8395, 0.5262, 0.7205], ["O", 0.4783, 0.9175, 0.7066], ["O", 0.2044, 0.0377, 0.2801], ["O", 0.4025, 0.4206, 0.8881], ["O", 0.214, 0.8361, 0.6944], ["Zr", 0.6978, 0.1366, 0.3829], ["O", 0.5127, 0.6531, 0.7184], ["O", 0.651, 0.9586, 0.9473], ["O", 0.0496, 0.6182, 0.7541], ["O", 0.7535, 0.0048, 0.6691], ["O", 0.4419, 0.9033, 0.0567]]}, "structure_after_r2scan": {"lattice_angstrom": [[10.879, -0.148, 0.279], [-0.148, 10.483, -0.193], [0.279, -0.193, 10.538]], "sites_fractional": [["O", 0.0737, 0.568, 0.1812], ["Ti", 0.2117, 0.824, 0.5167], ["Zr", 0.7517, 0.4358, 0.4105], ["O", 0.7159, 0.2229, 0.9549], ["O", 0.1063, 0.6931, 0.481], ["O", 0.3722, 0.7553, 0.5099], ["O", 0.3912, 0.5306, 0.3632], ["Ti", 0.3183, 0.8905, 0.192], ["O", 0.2741, 0.564, 0.6574], ["O", 0.3508, 0.7215, 0.8766], ["Zr", 0.3092, 0.0197, 0.7303], ["O", 0.4536, 0.9279, 0.2899], ["O", 0.4054, 0.1213, 0.8756], ["O", 0.9435, 0.1307, 0.9463], ["O", 0.8818, 0.0819, 0.4424], ["Zr", 0.2187, 0.5946, 0.3157], ["O", 0.0969, 0.9577, 0.4876], ["O", 0.5792, 0.3222, 0.3631], ["Zr", 0.3821, 0.5624, 0.005], ["O", 0.8982, 0.8434, 0.3947], ["O", 0.5464, 0.1129, 0.5059], ["Zr", 0.6066, 0.9295, 0.1453], ["O", 0.0134, 0.3792, 0.9288], ["O", 0.7123, 0.731, 0.8035], ["Zr", 0.6897, 0.5776, 0.0817], ["O", 0.6668, 0.9325, 0.3709], ["O", 0.2801, 0.4521, 0.1595], ["O", 0.0209, 0.3066, 0.1646], ["Zr", 0.5302, 0.2952, 0.9324], ["O", 0.1485, 0.4717, 0.4427], ["Ti", 0.1212, 0.6898, 0.0669], ["Zr", 0.4349, 0.3595, 0.2608], ["O", 0.3248, 0.9915, 0.528], ["O", 0.989, 0.0818, 0.6876], ["O", 0.7988, 0.4134, 0.0751], ["O", 0.6286, 0.4834, 0.5712], ["O", 0.0772, 0.7752, 0.9197], ["Zr", 0.4549, 0.5864, 0.554], ["O", 0.8936, 0.8998, 0.8813], ["O", 0.1013, 0.2118, 0.4727], ["O", 0.4189, 0.2176, 0.1061], ["Zr", 0.981, 0.5723, 0.57], ["Ti", 0.5579, 0.2834, 0.5819], ["O", 0.6552, 0.4684, 0.8794], ["O", 0.7093, 0.773, 0.1653], ["Zr", 0.019, 0.9611, 0.3027], ["Ti", 0.9089, 0.7228, 0.8293], ["O", 0.2444, 0.1892, 0.6732], ["Zr", 0.9262, 0.2397, 0.5667], ["Zr", 0.2297, 0.3631, 0.5633], ["O", 0.5302, 0.4459, 0.102], ["Zr", 0.7868, 0.0646, 0.8404], ["O", 0.9151, 0.7616, 0.6509], ["O", 0.6922, 0.0993, 0.1838], ["Zr", 0.8447, 0.2278, 0.1178], ["O", 0.0684, 0.3565, 0.6736], ["O", 0.8542, 0.6174, 0.9602], ["O", 0.4176, 0.3866, 0.5837], ["O", 0.7333, 0.2652, 0.5328], ["O", 0.1971, 0.2596, 0.9779], ["Zr", 0.8414, 0.4097, 0.8779], ["Ti", 0.117, 0.4009, 0.0733], ["O", 0.5954, 0.731, 0.4861], ["Zr", 0.0763, 0.2183, 0.8129], ["O", 0.9493, 0.0545, 0.1647], ["Ti", 0.2994, 0.1316, 0.0128], ["O", 0.5709, 0.2542, 0.7423], ["Zr", 0.5048, 0.9076, 0.4968], ["Ti", 0.6686, 0.5723, 0.7379], ["O", 0.5449, 0.671, 0.0028], ["Ti", 0.21, 0.6706, 0.786], ["Zr", 0.036, 0.9626, 0.9958], ["Zr", 0.9122, 0.9344, 0.5831], ["O", 0.3238, 0.2539, 0.3938], ["O", 0.0441, 0.8336, 0.1537], ["O", 0.6979, 0.5599, 0.2741], ["O", 0.8329, 0.6132, 0.4601], ["Zr", 0.7404, 0.7414, 0.3594], ["O", 0.8091, 0.2796, 0.2986], ["O", 0.2798, 0.7105, 0.1254], ["Zr", 0.5319, 0.8105, 0.8607], ["O", 0.8593, 0.2561, 0.7558], ["O", 0.1889, 0.5607, 0.9502], ["O", 0.2387, 0.798, 0.3283], ["O", 0.2282, 0.9779, 0.0637], ["Ti", 0.2296, 0.1104, 0.4369], ["O", 0.9206, 0.4067, 0.4846], ["O", 0.1629, 0.0447, 0.8616], ["O", 0.836, 0.5262, 0.7175], ["O", 0.4746, 0.9178, 0.7055], ["O", 0.2094, 0.0338, 0.2833], ["O", 0.4053, 0.4149, 0.889], ["O", 0.213, 0.8353, 0.6979], ["Zr", 0.704, 0.1293, 0.3819], ["O", 0.5158, 0.6464, 0.7249], ["O", 0.652, 0.9551, 0.9442], ["O", 0.0461, 0.6167, 0.752], ["O", 0.7536, 0.994, 0.6685], ["O", 0.4473, 0.8976, 0.0544]]}, "run_times": ["r²SCAN and HSE06 on the channel's crystal in our DFT code (8 atoms): 26 s on 16 vCPUs (Intel Xeon).", "melt, quench and vibrations of the glass with PET-MAD, 6 runs (99 atoms): 1,515 to 1,631 s each on 4 vCPUs (AMD EPYC).", "r²SCAN relaxation of the glass in our DFT code, 6 runs (99 atoms): 95 to 451 s each on 16 vCPUs (AMD EPYC, Intel Xeon).", "levels of the glass in our DFT code, once with HSE06 and twice with dielectric-dependent PBE0, 6 runs (99 atoms): 178 to 382 s each on 16 vCPUs (AMD EPYC, Intel Xeon).", "melt and quench of the insulator on the channel with PET-MAD, 10 runs (215 atoms): 474 to 1,211 s each on 16 vCPUs (AMD EPYC, Intel Xeon).", "r²SCAN relaxation of the stack in our DFT code, 10 runs (215 atoms): 147 to 498 s each on 16 vCPUs (AMD EPYC, Intel Xeon)."]}